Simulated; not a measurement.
{"film": "amorphous Ga–Zn oxide (Ga:Zn = 1:1)", "defect": "one N in place of an O", "series": "N atoms in place of O in amorphous Ga–Zn oxide (Ga:Zn = 1:1), from site to site", "method": "Plane-wave PAW DFT in our DFT code, at the one k-point (¼, ¼, ¼) and at the film's own fixed lattice. r²SCAN found the structures, with the middle of a smooth cutoff at 330 eV in the searches and then at 540 eV. HSE06, DD-PBE0 and HISS are single points at those structures, at 510 eV. DD-PBE0 has 1/ε∞ = 0.306 of exact exchange, by the film's calculated ε∞, and HISS is a double range-separated hybrid. An even number of electrons was relaxed without spin, and then tested for a lower magnetic state in r²SCAN, but not in the hybrids. \"HSE06, relaxed\" is no single point, but has each structure converged again in HSE06. At each charge DFT relaxed starting structures about the site. Where a first round of those gave a form of the wanted sort, with an even number of electrons, a learned potential proposed more. The lowest form of that sort was taken, which needn't be the lowest in the cell. Where hops were searched, it then settled, step by step, into any lower minimum that it reaches with its charge kept, either over less than 0.2 eV or, if that minimum is no hop away, by a way no higher than its lowest hop. The film wasn't annealed about it. At −1 it's the ion N³⁻ at the chosen O's site, or within 2.5 Å of it. At 0 that N has one hole, and at +1 it's bonded to a neighbouring O, wherever the two then lie. A lone N with two holes, or one that is bonded to several O, wasn't searched. A single hole counts as trapped if two atoms have at least 0.45 of its spin in r²SCAN, by Hirshfeld's moments. r²SCAN tends to spread a hole, and to distort the film too little about it. It may find none where a hybrid would, and the hybrids' single points may bind one too weakly. That, or a missed form, would make the correlation energy U too low. A formation energy has the Fermi level at the same method's conduction edge, counts N from ½N₂ and O from ½O₂ at rest, and has Kumagai and Oba's correction for a charge's images. A level (q/q′) is the Fermi level at which those charges' lowest forms tie. Unless they say otherwise, levels are counted from the same method's conduction edge in the perfect cell, with its atoms at rest, so a positive one is in the band. The valence edge is that cell's highest filled level, and a level under it means that the holes would rather be in the band. Two charges' forms may lie at different places, and what is calculated from both then includes the energy of that move. The edges are from a 2×2×2 mesh through Γ. Electrons that spread over more than a quarter of the atoms are the band's, and give no value. Atoms' charges and spins, lengths and harmonic wavenumbers are r²SCAN's, the last with all but the defect's own atoms held. A free energy adds the ideal gases, those atoms' modes and an O₂'s spin states, less the chosen O's three modes for each O of the film that those atoms include or replace, and no other change in the film's vibrations or edges. To see whether the glass itself had relaxed, each of r²SCAN's forms was undone and relaxed, which can miss a gain. A form one hop away wasn't, and may include one. It's the end of a hop that was recorded, and others may end lower. In, Ga and Zn count as bonded to O, F or N within 2.65, 2.35 and 2.5 Å, and to Cl within 0.35 more. Two anions are bonded within 2.1 Å, or 2.3 with Cl. A metal's count of O leaves out an added O₂. Its bond to O is broken or made if it passes that length by 0.15 Å on both sides. Coordinates are in Å from the middle of the defect's anions, or from the O that has most of a lone hole, as are a form's distances to the chosen site and to other forms. The film's change leaves out any atom that is added or taken out, with its bonds.", "film's_making": "The film is modelled by 8 cubic, periodic and stoichiometric cells of 162 atoms, with no surface and no hydrogen of their own. A learned potential cooled each from a melt, at 10 K/ps from 1,900 to 700 K, at no pressure. r²SCAN relaxed the cells to zero pressure, though a cube keeps a shear stress of about 1 GPa, and aged them: it put a vacancy (neutral, and +2) or a proton at each O, or a hydride beside each metal atom, relaxed, undid that and relaxed again, and kept any form that was over 0.04 eV lower with no O–O or metal–metal bond. A wider search can still find lower ones. A sputtered or ALD film isn't made so, and its structure may differ.", "known_errors": "At 30 sites of ten such defects in three compositions, r²SCAN's search was repeated with up to twice the starts and other random shakes. Of their 55 forms, 51 kept their energy within 0.05 eV. The other four differed by 0.3 to 0.5 eV (20 to 35% of r²SCAN's mean gap), two each way, so a search can miss a lower form. In cells four times as large, relaxed again in r²SCAN at the lower cutoff and with no new search, 55 formation energies moved by 0.13 eV, and 39 levels by 0.12 (root mean squares; both about 9% of that gap). Those of charged added O, of two holes and of two trapped electrons moved by up to 0.5. At the same structures, 16 r²SCAN levels differed in VASP by 0.04 eV, and 47 formation energies by 0.08 (root mean squares; 3 and 6% of that gap). From each method's conduction edge, 27 two-electron levels of added O, and of N, F or Cl in an O's place, lay on average 0.60 eV higher in r²SCAN than in the RPA with G₀W₀'s edge, and 0.42 higher in HSE06 (20 and 14% of G₀W₀'s gap). DD-PBE0's and HISS's differed from the RPA's by 2 and 4% of it (root mean squares).", "lab_check": "No energy or level of this defect in an amorphous film was compared with a measurement, so those and their trends with composition are unchecked. In crystals, the enthalpies of making Zn₃N₂, GaN and InN from their metals' oxides and N₂, with O₂ given off, were compared with measured ones, at 298 K and with r²SCAN's harmonic modes. HSE06's were 8% too low (0.39 eV for each N; a root mean square), which misses our bar of 0.2 eV, DD-PBE0's 8%, r²SCAN's 6% and HISS's 3%. HSE06's changes between metals were off by 22% of the measured changes, within our bar of 50%. In crystalline ZnO, the (0/−1) level's depth under the conduction edge was compared with a measured optical threshold. HSE06's was 45% too shallow (0.95 eV), which misses our bar of 0.3 eV, r²SCAN's 72%, DD-PBE0's 30% and HISS's 27%, though a threshold can overstate a level's depth. There HSE06 puts most of the neutral form's hole on N, as is observed. The level's change between oxides is unchecked. HSE06's gap of amorphous InGaZnO₄ is 21% under measured ones, and DD-PBE0's and HISS's are 8 to 9% over.", "cell": {"atoms": "Ga36 Zn36 O90", "side_Å": 12.7, "film's_density_g/cm³": 5.17}, "site": "cell 5, site 101 (Ga2Zn), an O that was chosen at random, apart from its cell's others", "that_O_in_the_perfect_film": {"its_metals_(and_how_many_O_each_has)": "Ga at 1.84 Å (4 O), Ga at 1.89 Å (4 O), Zn at 1.91 Å (3 O)", "Bader_charge_e": -1.28, "electron's_potential_energy_over_the_mean_at_O_eV": -0.46, "atoms_within_3.5_Å_of_it_xyz": "O 0.00 0.00 0.00; Ga 0.15 1.04 1.51; Ga -1.29 0.76 -1.15; Zn -0.04 -1.91 0.13; O -1.47 -0.70 -2.30; O -2.75 0.63 -0.01; O -1.00 2.52 1.26; O 1.11 1.24 -2.56; O -0.77 0.39 2.94; O 1.81 1.60 1.98; O 1.51 -2.96 0.49; O -1.42 2.49 -1.86"}, "cell's_gap_eV": {"r²SCAN": 1.92, "HSE06": 3.17, "DD-PBE0": 4.44, "HISS": 4.1, "HSE06, relaxed": 3.19}, "calculated_static_permittivity_in_the_correction": 10.8, "charges": [{"charge": "+1", "starting_structures": "33, of which 4 shared their charge with a band, or had no bond to hold it", "it_is": "N bonded to an O", "bonds": ["O–N at 1.517 Å"], "its_anions": [{"atom": "O", "its_metals_(and_how_many_O_each_has)": "Ga at 1.90 Å (4 O)", "Bader_charge_e": -0.85}, {"atom": "N", "its_metals_(and_how_many_O_each_has)": "Ga at 1.91 Å (3 O), Ga at 1.92 Å (3 O), Zn at 1.98 Å (2 O)", "Bader_charge_e": -0.92}], "from_the_chosen_site_Å": 1.34, "film's_change": {"furthest_move": "O by 0.93 Å", "move_over_0.5_Å": "2 O, 1 Ga and 1 Zn", "bonds_broken": "2 Ga–O and 2 Zn–O", "bonds_made": "1 Ga–O and 2 Zn–O"}, "atoms_within_3.5_Å_xyz": "O -0.75 0.05 0.13; N 0.75 -0.05 -0.13; Ga 0.72 0.79 -1.86; Ga 1.44 0.98 1.32; Zn 1.15 -1.99 -0.09; Ga -1.33 1.64 0.97; O 0.33 2.50 1.15; O -0.06 -0.74 -2.70; O 0.61 0.31 2.81; O -0.22 2.31 -2.20; O -0.15 -3.40 -0.47", "its_own_atoms'_wavenumbers_cm⁻¹": [778, 714, 609, 483, 296, 204], "formation_energy_eV": {"r²SCAN": 5.62, "HSE06": 5.82, "DD-PBE0": 6.41, "HISS": 6.45, "HSE06, relaxed": 5.82}, "of_which_the_images'_correction_in_r²SCAN_eV": 0.13, "to_add_for_a_free_energy_eV": {"against": "1 bar of N₂ and 0.2 bar of O₂", "100 °C": -0.08}}, {"charge": "0", "starting_structures": "7, of which 1 shared their charge with a band, or had no bond to hold it", "its_anions": [{"atom": "N", "its_metals_(and_how_many_O_each_has)": "Ga at 1.89 Å (3 O), Zn at 1.91 Å (2 O), Ga at 1.92 Å (3 O)", "Bader_charge_e": -1.14, "spin": 0.77}], "atoms_with_at_least_0.1_of_the_hole's_spin": [{"atom": "N", "its_metals_(and_how_many_O_each_has)": "Ga at 1.89 Å (3 O), Zn at 1.91 Å (2 O), Ga at 1.92 Å (3 O)", "Bader_charge_e": -1.14, "spin": 0.77, "is_the_defect's_own_atom": true}], "from_the_chosen_site_Å": 0.1, "film's_change": {"furthest_move": "O by 0.09 Å"}, "atoms_within_3.5_Å_xyz": "N 0.00 0.00 0.00; Ga 0.23 1.12 1.50; Zn 0.06 -1.91 0.11; Ga -1.19 0.83 -1.25; O -2.64 0.69 -0.06; O -1.43 -0.61 -2.42; O -0.69 0.47 2.94; O -0.93 2.62 1.29; O 1.16 1.27 -2.56; O 1.90 1.68 1.97; O 1.61 -2.94 0.44; O -1.36 2.58 -1.92", "formation_energy_eV": {"r²SCAN": 4.16, "HSE06": 4.29, "DD-PBE0": 4.29, "HISS": 4.34, "HSE06, relaxed": 4.28}}, {"charge": "−1", "starting_structures": "25", "it_is": "a nitride ion", "its_anions": [{"atom": "N", "its_metals_(and_how_many_O_each_has)": "Zn at 1.79 Å (1 O), Ga at 1.83 Å (3 O), Ga at 1.86 Å (3 O)", "Bader_charge_e": -1.54}], "from_the_chosen_site_Å": 0.23, "film's_change": {"furthest_move": "Zn by 0.91 Å", "move_over_0.5_Å": "1 Zn and 2 O", "bonds_broken": "2 Zn–O", "bonds_made": "2 Zn–O"}, "atoms_within_3.5_Å_xyz": "N 0.00 0.00 0.00; Zn 0.60 -1.66 0.29; Ga -0.03 0.99 1.54; Ga -1.43 0.52 -1.06; O 0.98 1.10 -2.58; O -2.95 0.48 0.04; O -1.69 -0.87 -2.32; O 1.63 1.56 2.08; O -1.22 2.48 1.37; O -0.92 0.35 3.03; O -1.61 2.29 -1.82; O 1.03 3.31 -0.29", "its_own_atoms'_wavenumbers_cm⁻¹": [801, 723, 285], "highest_filled_Kohn–Sham_level,_where_it's_over_the_valence_edge_and_lies_at_the_defect,_from_the_conduction_edge_eV": {"r²SCAN": -0.94, "HSE06": -1.91, "DD-PBE0": -3.11, "HISS": -2.71, "HSE06, relaxed": -1.93}, "formation_energy_eV": {"r²SCAN": 3.42, "HSE06": 3.16, "DD-PBE0": 2.67, "HISS": 2.91, "HSE06, relaxed": 3.13}, "of_which_the_images'_correction_in_r²SCAN_eV": 0.14, "to_add_for_a_free_energy_eV": {"against": "1 bar of N₂ and 0.2 bar of O₂", "100 °C": -0.06}}], "between_the_charges'_forms_in_r²SCAN_Å": {"+1 and 0": 1.3, "+1 and −1": 1.5, "0 and −1": 0.3}, "levels_from_the_conduction_edge_eV": {"(+1/−1)": {"r²SCAN": -1.1, "HSE06": -1.33, "DD-PBE0": -1.87, "HISS": -1.77, "HSE06, relaxed": -1.34}, "(+1/0)": {"r²SCAN": -1.45, "HSE06": -1.53, "DD-PBE0": -2.12, "HISS": -2.11, "HSE06, relaxed": -1.54}, "(0/−1)": {"r²SCAN": -0.74, "HSE06": -1.13, "DD-PBE0": -1.63, "HISS": -1.43, "HSE06, relaxed": -1.15}}, "those_levels_over_the_valence_edge_eV": {"(+1/−1)": {"r²SCAN": 0.82, "HSE06": 1.83, "DD-PBE0": 2.56, "HISS": 2.33, "HSE06, relaxed": 1.85}, "(+1/0)": {"r²SCAN": 0.47, "HSE06": 1.63, "DD-PBE0": 2.32, "HISS": 1.98, "HSE06, relaxed": 1.65}, "(0/−1)": {"r²SCAN": 1.18, "HSE06": 2.04, "DD-PBE0": 2.81, "HISS": 2.67, "HSE06, relaxed": 2.04}}, "correlation_energy_U,_the_second_electron's_level_less_the_first's_eV": {"r²SCAN": 0.71, "HSE06": 0.41, "DD-PBE0": 0.49, "HISS": 0.68, "HSE06, relaxed": 0.39}, "stablest_of_these_charges_at_the_conduction_edge,_before_any_hop": {"r²SCAN": "−1", "HSE06": "−1", "DD-PBE0": "−1", "HISS": "−1", "HSE06, relaxed": "−1"}, "those_methods_agree_on_it": true, "formation_energy_of_this_site's_bare_vacancy,_before_any_settling_elsewhere,_by_charge_eV": {"+2": {"r²SCAN": 4.68, "HSE06": 5.14, "DD-PBE0": 6.25, "HISS": 6.21, "HSE06, relaxed": 5.17}, "0": {"r²SCAN": 3.82, "HSE06": 3.7, "DD-PBE0": 3.82, "HISS": 4.12, "HSE06, relaxed": 3.7}}, "energy_of_filling_it_from_½N₂,_with_electrons_at_the_conduction_edge_eV": {"from charge 0 to −1": {"r²SCAN": -0.4, "HSE06": -0.55, "DD-PBE0": -1.16, "HISS": -1.22, "HSE06, relaxed": -0.56}, "from charge +2 to −1": {"r²SCAN": -1.26, "HSE06": -1.99, "DD-PBE0": -3.59, "HISS": -3.3, "HSE06, relaxed": -2.04}}, "note_on_the_runs": "A run of rough relaxations has up to four, with the time of all and the steps of the longest.", "run_times": ["rough r²SCAN relaxations of a search, in our DFT code, 33 runs (162 atoms): 54 to 1,432 s each on 4 vCPUs (AMD EPYC, Intel Xeon).", "relaxations with a learned potential, and not DFT, 2 runs (162 atoms): 5 to 6 s each on one shared H100.", "r²SCAN relaxation and single point, in our DFT code, 6 runs (162 atoms): 185 to 296 s each on 8 vCPUs (AMD EPYC).", "single points in HSE06, DD-PBE0, HISS, with the search for lower states, in our DFT code, 4 runs (162 atoms): 40 to 80 s each on one H100.", "HSE06 relaxation and single point, in our DFT code, 4 runs (162 atoms): 20 to 54 s each on one H100.", "r²SCAN force constants by finite differences, in our DFT code, 3 runs (162 atoms): 264 to 430 s each on 8 vCPUs (AMD EPYC, Intel Xeon).", "the molecule N₂ in each method, with its modes, in our DFT code (2 atoms): 127 s on 8 vCPUs (AMD EPYC).", "the molecule O₂ in each method, in our DFT code (2 atoms): 79 s on one H200.", "single points in r²SCAN, HSE06, DD-PBE0, HISS, with the search for lower states, in our DFT code (162 atoms): 117 s on one H100.", "single points in HSE06, with the search for lower states, in our DFT code (162 atoms): 39 s on one H100."]}